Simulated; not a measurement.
{"step": "CO* → C* + O*", "covered_by": "Si*, 18 in the cell, or 16.1 a nm²", "face": "CoSi₂(111)", "about": "Part of a network of reactions for the thermal atomic layer deposition of CoSi2 on itself. The slab was cut from the crystal at rev-vdW-DF2's lattice (a = 5.349 Å), and is 10.7 Å thick, with its lowest 50% of atoms held and Si outermost. In rev-vdW-DF2 it had the lowest surface energy of 18 endings of 9 low-index faces that aren't polar, each in its smallest cell, at chemical potentials midway between those of the film's equilibria with its two neighbouring solids. In rev-vdW-DF2's tests of this slab with Cl, CO and an adatom, a finer k-mesh than the energies' moved an energy of adsorption by up to 0.02 eV (1.6%), a wider cell (where the site was the same) by 0.01 eV (1.2%), and more held layers by 0.09 eV (7.5%), where the percentages are of those energies' mean size.", "method": "Plane-wave PAW DFT in our DFT code. rev-vdW-DF2 made the structures and vibrations, from starts that learned potentials proposed, and r²SCAN+rVV10, optB88-vdW and RPBE are single points on those structures. optB88-vdW is close kin to rev-vdW-DF2, so their agreement shows little. RPBE has no dispersion, so it binds large fragments too weakly, to the slab and to each other. A star marks what is adsorbed. Energies are electronic, with no zero-point energy unless they say so. PET-MAD ran with D3 dispersion. The slab is Co36Si72, with its lowest 54 atoms held, in a cell of 1.12 nm² by 27.5 Å, with a dipole correction. Its k-mesh is 2×2 shifted for structures and 3×3 shifted for energies, which are extrapolated from a Gaussian smearing of 0.2 eV. Each energy had a search for lower electronic states. rev-vdW-DF2's also tested for a magnet, and the other methods have spin only where it found one. In a bond or a structure the slab's atoms are marked (s) and the layer's (l), and z is from the slab's highest atom under the layer alone. Atoms count as bonded within 1.22 times the sum of their covalent radii plus 0.1 Å, and hollows of different stacking aren't told apart. Wavenumbers are with the slab held still, so by the reduced mass the stretch of a bond to one of its atoms is too low, by up to about half where that atom is much the lighter. The layer is held still too, so the stretch of a heavy atom's bond to one of its light atoms can be several times too low. The layer serves as the surface. Its atoms stay near their places in the lowest arrangement found in which all touch the slab, and none of the slab's moves by over about 1.8 Å. Each energy is taken against that layer alone. Whatever the equation names is added to the whole layer. Whether such a layer would form, or last at a process's temperature, isn't tested here. Each reactant and product is at its lowest found, in a cell of its own with the whole layer.", "the_layer_alone_in_rev-vdW-DF2": {"copies_by_their_bonds": {"Si to 1 Si": 9, "Si to 1 Co and 3 Si": 9}, "contacts_of_bonding_length_between_copies": {"Si–Si": 27}}, "search": "The learned potential PET-MAD began 18 scans and 40 guesses with the bonds half made, and refined the lowest. DFT tried 1 of its lowest paths, and a lower one may exist. Moves between sites are taken to be faster than the step.", "known_errors": ["Against 15 barriers of small molecules on Ru, Rh, Ir and NiAl, derived from measurements (three are those of functionals that match molecular beams, one of them RPBE), the mean absolute error was 0.41 eV (46% of the mean size) in rev-vdW-DF2, 0.50 (55%) in r²SCAN+rVV10, 0.35 (39%) in optB88-vdW and 0.16 (18%) in RPBE. On average rev-vdW-DF2 put the 7 from the gas 0.56 eV (77%) too low, the 5 splittings on the surface 0.29 eV (31%) too low and the 3 recombinations 0.28 eV (22%) too high. In rev-vdW-DF2, 29 differences between them of over 0.2 eV (0.87 on average) were 58% off, and 86% had the right sign. So rev-vdW-DF2 missed our pass mark (0.2 eV and 25%, with differences under 50% off and 85% right in sign). RPBE met it. Trends between faces are barely tested. No measured case had a halogen, a precursor or a large ligand, or was on Mo or a silicide.", "That check is of clean faces. Among spectators only two values were checked, water's binding among O on Ru and CO's barrier to burning among O on Rh (with 0.44 of a layer, against the measured 0.5), and the mean absolute error was 0.18 eV (20% of the mean size) in rev-vdW-DF2, 0.33 (37%) in r²SCAN+rVV10, 0.18 (21%) in optB88-vdW and 0.27 (30%) in RPBE. These are too few for a pass.", "A lower arrangement may exist. A fragment that is no step's reactant has seldom had such a start.", "Of 161 random states and tops on covered faces, a search twice as long from another seed found one lower by over 0.1 eV for 29 (18%), by 1.12 eV at most, and only a higher one for 25. It found one for 1 of the 2 that had none.", "In 14 random cases with no spin in the narrower cells, VASP's r²SCAN+rVV10 gave the saddles' heights over their two ends within 0.008 eV of this program's on average (1.0% of their mean size), and 0.04 eV at worst."], "outcome": "The top is a saddle that was converged on DFT's forces, with a negative curvature along its mode. DFT relaxations from its two sides gave the structures before and after it. Those could stop at 0.05 eV/Å, so either may be a shelf and no true minimum.", "top_above_the_reactants_eV": {"covered": {"rev-vdW-DF2": 1.59, "r²SCAN+rVV10": 1.65, "optB88-vdW": 1.62, "RPBE": 1.87, "range": "0.28 eV, 17% of their mean size (0.06 eV without RPBE)"}, "clean": {"rev-vdW-DF2": 2.15, "r²SCAN+rVV10": 2.27, "optB88-vdW": 2.08, "RPBE": 2.54}}, "top_above_the_free_molecule_eV": {"covered": {"rev-vdW-DF2": 1.39, "r²SCAN+rVV10": 1.33, "optB88-vdW": 1.42, "RPBE": 2.0, "range": "0.67 eV, 44% of their mean size (0.09 eV without RPBE)", "signs": "agree"}, "clean": {"rev-vdW-DF2": 0.62, "r²SCAN+rVV10": 0.52, "optB88-vdW": 0.63, "RPBE": 1.38}}, "top_above_the_products_eV": {"covered": {"rev-vdW-DF2": 1.66, "r²SCAN+rVV10": 1.69, "optB88-vdW": 1.73, "RPBE": 1.36, "range": "0.37 eV, 23% of their mean size (0.07 eV without RPBE)"}, "clean": {"rev-vdW-DF2": 0.67, "r²SCAN+rVV10": 0.72, "optB88-vdW": 0.68, "RPBE": 0.71}}, "reaction_energy_eV": {"covered": {"rev-vdW-DF2": -0.07, "r²SCAN+rVV10": -0.05, "optB88-vdW": -0.12, "RPBE": 0.51, "range": "0.63 eV, 336% of their mean size (0.07 eV without RPBE)", "signs": "differ, but only by RPBE's"}, "clean": {"rev-vdW-DF2": 1.48, "r²SCAN+rVV10": 1.55, "optB88-vdW": 1.4, "RPBE": 1.83}}, "rise_of_the_top_from_the_clean_face_eV": {"rev-vdW-DF2": 0.77, "r²SCAN+rVV10": 0.8, "optB88-vdW": 0.79, "RPBE": 0.62, "range": "0.18 eV, 24% of their mean size (0.03 eV without RPBE)", "signs": "agree"}, "rates": {"about": "By transition-state theory, at kT/h over the highest in free energy of the top and the two sides, with no tunnelling, diffusion or count of equivalent paths. Where two fragments meet, a constant is per site, and is to be multiplied by both coverages. The adsorbate's atoms vibrate harmonically on a rigid slab, with imaginary modes and those under 50 cm⁻¹ raised to that, which understates the entropy of what is loosely bound. They leave out the layer's own vibrations and the entropy of its arrangements.", "°C": [200, 300, 400], "forward": {"rev-vdW-DF2_zero_point_change_to_the_top_eV": -0.04, "rev-vdW-DF2_prefactor_over_the_top_at_300_°C_per_s": "3.3e+11", "log10_rate_constant_per_s": {"rev-vdW-DF2": [-5.0, -2.2, -0.1], "r²SCAN+rVV10": [-5.6, -2.6, -0.5], "optB88-vdW": [-5.3, -2.4, -0.3], "RPBE": [-8.0, -4.6, -2.2], "range": [3.0, 2.4, 2.1], "range_without_RPBE": [0.6, 0.4, 0.4]}}, "backward": {"rev-vdW-DF2_zero_point_change_to_the_top_eV": -0.04, "rev-vdW-DF2_prefactor_over_the_top_at_300_°C_per_s": "1.3e+13", "log10_rate_constant_per_s": {"rev-vdW-DF2": [-4.2, -1.1, 1.0], "r²SCAN+rVV10": [-4.5, -1.4, 0.8], "optB88-vdW": [-5.0, -1.8, 0.5], "RPBE": [-0.9, 1.6, 3.3], "range": [4.1, 3.4, 2.8], "range_without_RPBE": [0.8, 0.7, 0.5]}}, "from_the_gas": {"about": "Of an ideal gas that is trapped at every collision, and then either leaves or takes this step, on 15 sites a nm².", "collisions_per_site_and_s_at_10_Pa": [15000.0, 14000.0, 13000.0], "log10_chance_per_collision": {"rev-vdW-DF2": [-18.8, -16.2, -14.3], "r²SCAN+rVV10": [-18.1, -15.6, -13.8], "optB88-vdW": [-19.1, -16.4, -14.5], "RPBE": [-25.3, -21.5, -18.8], "range": [7.2, 5.9, 5.0], "range_without_RPBE": [1.0, 0.8, 0.7]}}}, "in_rev-vdW-DF2": {"apart": {"CO*": "C to 1 Si", "C*": "C to 4 Si", "O*": "O to 2 Si"}, "along_the_path": {"before": {"eV_against_the_top_on_the_structures_mesh": -0.65, "parting_C1–O2_Å": 1.43, "bonded": "C to 3 Si; O to 1 Si"}, "top": {"eV_against_the_top_on_the_structures_mesh": 0.0, "parting_C1–O2_Å": 2.02, "bonded": "C to 3 Si; O to 1 Si"}, "after": {"eV_against_the_top_on_the_structures_mesh": -0.42, "parting_C1–O2_Å": 3.22, "bonded": "C to 3 Si; O to 1 Si"}}, "at_the_top": {"bonds_to_the_slab_Å": {"C1–Si(l)": [1.84, 1.86, 1.86], "O2–Si(l)": [1.62]}, "bader_charge_e": -3.27, "bader_charges_e": {"C1": -2.03, "O2": -1.24}, "work_function_eV": {"the_layer_alone": 5.13, "with_it": 5.21}, "wavenumbers_cm-1": "394i 153 250 583 701 706", "structure_Å": "C1 0.00 0.00 2.91; O2 1.57 -0.91 3.80; Si(l) 0.59 -0.34 1.20; Si(l) 0.32 1.81 2.59; Si(l) -1.40 -1.18 2.60; Si(l) 2.47 -1.42 2.56"}}, "notes": ["In RPBE the reactant lies above the free molecule at this structure, so barriers and rates from that state mean little there."], "notes_on_the_results": {"doubts": ["C* moves an atom of the slab or the layer by 0.94 Å, so it doesn't simply lie on the face as that was cut.", "C* on the clean face moves an atom of the slab by 1.04 Å, so it doesn't simply lie on the face as that was cut.", "The clean face's top moves an atom of the slab by 0.86 Å, so it doesn't simply lie on the face as that was cut."]}, "run_times": ["a search for a fragment's layers with the learned potential PET-MAD (134 atoms): 4,875 s on 16 vCPUs (AMD EPYC).", "anneals by molecular dynamics, and relaxations with a learned potential, and not DFT (126 atoms): 145 s on one shared H100.", "relaxations with a learned potential, and not DFT (126 atoms): 2 s on one shared H100.", "rev-vdW-DF2 relaxation of a slab in our DFT code, 3 runs (126 atoms): 55 to 87 s each on 16 vCPUs (AMD EPYC).", "rev-vdW-DF2 single point on a slab in our DFT code, with a search for lower electronic states, 3 runs (126 to 128 atoms): 25 to 416 s each on 16 vCPUs (AMD EPYC).", "a search for a fragment's poses with the learned potential PET-MAD (128 atoms): 188 s on 16 vCPUs (Intel Xeon).", "a search for a step's saddles with the learned potential PET-MAD (128 atoms): 927 s on 16 vCPUs (Intel Xeon).", "rev-vdW-DF2 search for a saddle and its ends in our DFT code, with the learned potential PET-MAD choosing the steps (128 atoms): 2,341 s on 16 vCPUs (Intel Xeon).", "r²SCAN+rVV10 single point on a slab in our DFT code, with a search for lower electronic states, 2 runs (126 to 128 atoms): 167 to 188 s each on 16 vCPUs (AMD EPYC).", "optB88-vdW single point on a slab in our DFT code, with a search for lower electronic states, 2 runs (126 to 128 atoms): 59 to 72 s each on 16 vCPUs (AMD EPYC).", "RPBE single point on a slab in our DFT code, with a search for lower electronic states, 2 runs (126 to 128 atoms): 60 to 255 s each on 16 vCPUs (AMD EPYC, Intel Xeon).", "rev-vdW-DF2 force constants of an adsorbate by finite differences in our DFT code (128 atoms): 827 s on 16 vCPUs (Intel Xeon)."]}